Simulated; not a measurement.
{"formula": "FrCa2Ta3O10", "space_group": "P4/mmm", "property": "refractive index and optical absorption", "method": {"name": "r²SCAN by independent particles, moved to HSE06's gap, without excitons, local fields, phonons or spin–orbit coupling", "program": "dft", "known_error": "In our tests on 54 crystals with direct gaps over 1.2 eV, it missed the refractive index measured below the gap by 3% on average, while Abbe numbers were about a quarter too high, and absorption near the edge was often only half the measured."}, "notes": ["The onsets share the error of HSE06's gap. In our tests on 25 oxides of early transition metals to which it gave 2 to 4 eV, HSE06 missed the measured gap, mostly an edge of absorption, by 0.4 eV on average, and was usually too wide.", "The remaining notes are on the crystal's structure and ground state.", "Nearly all the compounds of Fr from which the hull is built are copies of like elements' compounds, so a missing competing phase is likelier than usual.", "The gap in r²SCAN is typically 20 to 30% too narrow, by our tests."], "caution": "Some of these results are doubtful; see the notes after them.", "structure": {"cell": {"a": 3.917, "c": 15.427}, "sites": [["Fr", "1a", 0, 0, 0], ["Ca", "2g", 0, 0, 0.3532], ["Ta", "1d", 0.5, 0.5, 0.5], ["Ta", "2h", 0.5, 0.5, 0.226], ["O", "2e", 0, 0.5, 0.5], ["O", "2h", 0.5, 0.5, 0.1107], ["O", "2h", 0.5, 0.5, 0.3737], ["O", "4i", 0, 0.5, 0.2531]], "relaxed_in": "r²SCAN", "starting_structure": "a guess, made by putting other elements into another crystal's structure, with its cell estimated from like compounds, by learned potentials and a fit to DFT's volumes"}, "values": {"refractive_index_at_long_wavelengths": 1.96, "electronic_permittivity": 3.86, "refractive_index_at_589_nm": 2.0, "refractive_index_at_589_nm_by_polarisation": {"across c": 1.98, "along c": 2.04}, "birefringence_at_long_wavelengths": 0.057, "birefringence_at_589_nm": 0.057, "abbe_number": 35, "onset_of_direct_absorption_at_1_per_μm_eV": 4.82, "onset_above_band_gap_eV": 1.18, "onset_of_direct_absorption_at_10_per_μm_eV": 5.71, "direct_absorption_at_589_nm_per_μm": 0, "efficiency_of_an_ideal_solar_cell_0.5_μm_thick_by_direct_absorption_percent": 0.0}, "ground_state": {"method": "r²SCAN", "program": "dft", "energy_above_hull_meV_per_atom": 31, "magnetic_order": "none"}, "notes_on_the_results": {"notes": ["Every transition is moved up by 1.01 eV, which makes the least direct gap 4.11 eV, as in HSE06. The band gap in HSE06 is 3.64 eV, and without phonons nothing is absorbed between the two.", "The transition across r²SCAN's least direct gap, at Γ, is forbidden or nearly so: its Kane energy 2|p|²/m is under 0.01 eV. The first transition at that point whose mean Kane energy is 1 eV or more lies 0.84 eV higher.", "Direct absorption that is under 1 per μm, but can still matter in a thick piece, begins at the least direct gap of 4.11 eV.", "Some polarisation reaches 1 per μm at 4.80 eV, and at 5.77 eV all of them do, a spread of 0.97 eV. By axis, it is first reached at 4.80 eV across c and 5.77 eV along c.", "Up to 11 eV, the mean ε₂, smoothed by 0.1 eV, has peaks of 6.2 at 7.5 eV and 4.2 at 10.3 eV.", "Spin–orbit coupling, which is left out, narrows the least direct gap by 0.08 eV, and may move the onsets by as much."]}, "run_times": {"this_property": ["HSE06 single point with band energies (16 atoms, 36 k-points, bands at 4 k-points): 15 s on 16 vCPUs (Intel Xeon).", "r²SCAN single point with independent-particle optics, 2 runs (16 atoms, 72 k-points): 22 s (1 k-point for the optics, 52 empty bands) and 4.5 min (76 empty bands, k·p interpolation between the k-points) on 4 vCPUs (Intel Xeon).", "Together these used 23 vCPU-minutes."]}}